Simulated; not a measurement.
{"formula": "YCoGa3", "space_group": "Pm-3m", "property": "optical response and colour of a metal", "method": {"name": "r²SCAN", "program": "dft", "known_error": "In our tests on 21 metals, its reflectance near 633 nm missed the measured one by 4 percentage points in the median, but by 19 to 28 in copper, TiN and AuAl₂, and in an earlier test by 38 in VN."}, "notes": ["The spectrum is that of independent particles, without local fields or spin–orbit coupling. The free electrons' damping isn't calculated, but taken as 0.1 eV. The transitions between bands are smeared by 0.1 eV, and their lifetimes, which would smooth peaks and dips, are left out.", "A reflectance is a flat surface's at normal incidence, and the colour is that of its mirror reflection in daylight. They and ε are means over polarisations. The film is free-standing and has that mean ε, and the sunlight is AM1.5G. The sphere is far smaller than the wavelength, and a value for a range is a mean over photon energy.", "These are the figures of the magnetic order that is given, and can change much with that order. The plasma energy and colour can be far off if the moments are false. Its magnetic order, with its orbitals, has less symmetry than the structure, and so adds to any difference between polarisations. Domains, or warmth, would average that part out.", "The lowest plasmon is taken as the first energy at which ε₁ rises through zero with an ε₂ under 2, or under 5 if that zero is sharp. The strongest peak of energy loss can lie far higher. Over 8 eV ε₁ often grazes zero, so the plasmon can be many eV wide, and another zero could have counted. Its energy hasn't been tested against measurement.", "The remaining notes are on the crystal's structure and ground state.", "r²SCAN puts the magnetic metals Cr, Fe and Co too low in energy beside many of their compounds, so one that has been made can seem unstable, most of all where that element is among its competing phases.", "A non-collinear magnetic order, of which none was calculated, may be lower.", "r²SCAN can give a metal moments that are too large, or that the real one lacks, and can choose the wrong order."], "caution": "The crystal's structure or ground state is in some doubt; see the notes after the results.", "structure": {"cell": {"a": 6.296}, "sites": [["Y", "3c", 0, 0.5, 0.5], ["Co", "3d", 0.5, 0, 0], ["Ga", "1b", 0.5, 0.5, 0.5], ["Ga", "8g", 0.2076, 0.2076, 0.2076]], "relaxed_in": "r²SCAN", "starting_structure": "a calculated one, made by putting other elements into a structure from the Materials Project or the Crystallography Open Database and relaxing it with the learned potential PET-OMat"}, "values": {"unscreened_plasma_energy_of_free_electrons_eV": 2.67, "lowest_plasmon_eV": 14.96, "interband_onset_eV": null, "reflectance_percent": {"450 nm": 58, "550 nm": 57, "633 nm": 55, "650 nm": 55}, "permittivity_at_633_nm": {"ε1": 8.3, "ε2": 28}, "interband_ε2": {"0.5 eV": 54, "0.75 eV": 48, "1 eV": 37, "1.25 eV": 28, "1.5 eV": 26, "2 eV": 28, "3 eV": 19, "5 eV": 9.2}, "colour_CIELAB": {"L*": 80, "a*": -1, "b*": -1, "C*": 1}, "sunlight_absorbed_by_an_opaque_piece_percent": 43, "daylight_through_a_10_nm_film_percent": 16, "width_of_hyperbolic_range_eV": null, "absorption_of_a_small_sphere_in_water_um2_per_um3": {"400 to 700 nm": 10, "700 to 1350 nm": 4.4}, "mean_interband_ε2_from_800_to_2500_nm": 38}, "ground_state": {"method": "r²SCAN", "program": "dft", "energy_above_hull_meV_per_atom": 70, "magnetic_order": "ferrimagnetic"}, "notes_on_the_results": {"notes": ["The free electrons' plasma energy is 2.67 eV (2.8 along c, 2.6 along b and 2.6 along a). The mean ε₁ first rises through zero at 0.44 eV, but with an ε₂ of 65 that is too damped to count as a plasmon. The lowest zero that is sharp, or has little loss, is the plasmon at 14.96 eV.", "The mean ε₂ of the transitions between bands is already over 1 at 0.3 eV, the lowest energy that is looked at, so no onset is given. A clear window, in which it stays under 1 just above the plasmon, is looked for only where the plasmon lies under 5 eV.", "The absorption of a small sphere of it in water has no strong, clear peak between 0.5 and 5 eV, but rises to 58 μm² per μm³ by 5 eV. The sphere's plasmon needs ε₁ near −3.5 and a small ε₂.", "The order of its spins splits polarisations that the structure makes alike, so its contrast between polarisations and any hyperbolic range may owe something to that order, and aren't given as values.", "The remaining notes are on the crystal's structure and ground state.", "Another structure of this formula, one from Alexandria in space group Pnma, lies 35 meV per atom below the crystal.", "In its magnetic order, a distortion strains the crystal by up to 0.4%, which is averaged out in the structure that is given."]}, "run_times": {"this_property": ["r²SCAN single point with independent-particle optics (15 atoms, 360 k-points, 180-point k-mesh for the optics, 207 bands, k·p interpolation between the k-points, spin-polarised): 1.7 min on 16 vCPUs (Intel Xeon)."]}}